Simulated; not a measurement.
{"formula": "Fe10O11", "space_group": "P-1", "property": "vacancy", "of": {"defect": "O vacancy", "site": ["O", "2i", 0.4409, 0.8397, 0.0965], "charge": 0}, "method": {"name": "r²SCAN+U (U = 2.5 eV on Fe) supercell, relaxed in a fixed cell", "program": "dft", "known_error": ""}, "notes": ["It is in an antiferromagnetic supercell of 126 atoms that repeats every 10.9 Å.", "With a U, the energy of elemental O has a shift that is fitted to measured formation enthalpies.", "In the compound the chemical potential of O is at most its element's, and wherever it is lower, the vacancy costs less by as much.", "Only the neutral defect was calculated, though in a crystal with a gap a charged one may cost less.", "An element's sites are numbered in the order in which the structure lists them.", "The remaining notes are on the crystal's structure and ground state.", "In our tests on oxides, the gap in r²SCAN with a U missed measured ones by 0.5 eV on average, and was about as often too wide as too narrow.", "r²SCAN+U can choose the wrong magnetic order, or give one to a crystal that really has none."], "caution": "Some of these results are doubtful; see the notes after them.", "structure": {"cell": {"a": 5.339, "b": 6.699, "c": 6.773, "alpha": 107.16, "beta": 99.28, "gamma": 104.33}, "sites": [["Fe", "2i", 0.0603, 0.6857, 0.9179], ["Fe", "2i", 0.1551, 0.0552, 0.7387], ["Fe", "2i", 0.2255, 0.402, 0.5641], ["Fe", "2i", 0.324, 0.7678, 0.3607], ["Fe", "2i", 0.4115, 0.1606, 0.1838], ["O", "1a", 0, 0, 0], ["O", "2i", 0.0809, 0.3748, 0.8282], ["O", "2i", 0.1752, 0.7235, 0.6535], ["O", "2i", 0.2567, 0.072, 0.4485], ["O", "2i", 0.3288, 0.447, 0.2904], ["O", "2i", 0.4409, 0.8397, 0.0965]], "relaxed_in": "r²SCAN+U (U = 2.5 eV on Fe)", "starting_structure": "a calculated one from the Materials Project"}, "values": {"formation_energy_with_its_atom_put_in_its_element_eV": 3.63, "element_as": "O₂'s fitted energy", "change_of_net_moment_muB": 0.0}, "ground_state": {"method": "r²SCAN+U", "program": "dft", "energy_above_hull_meV_per_atom": 51, "magnetic_order": "antiferromagnetic"}, "notes_on_the_results": {"notes": ["Those differ slightly, which adds to the error of any difference between the runs, and can by itself fail a check.", "Of the sites that DFT relaxed, the cheapest is O6.", "Relaxing moves the nearest atoms: 5 Fe by between 0.05 Å inwards and 0.11 Å outwards.", "The crystal's gap in r²SCAN+U is 0.95 eV, and the vacancy leaves no level deep in it, and no free electrons or holes. Its filled levels lie in the valence band or near it, so any electrons that it frees lie that low, which doesn't rule out a deep donor.", "Taken as a simple anion's, the vacancy frees two electrons. A U can hold them on single atoms, so relaxations were started with them on chosen atoms, and with none chosen. In the lowest, they go mainly to 1 Fe at 2.0 Å and 1 Fe at 3.6 Å from the empty site. The moment within those atoms' spheres is 3.3 to 3.5 μB, against 3.9 in the crystal. Of the four starts, three ended in that state. The start on 1 Fe at 2.0 Å and 1 Fe at 2.1 Å ended with them on 1 Fe at 2.0 Å and 1 Fe at 3.6 Å, 0.06 eV higher. Other placements may be lower.", "A learned potential (PET-OMat) finds the crystal itself ready to distort, which may be its own error, so DFT started from the undistorted crystal. Other minima weren't looked for, and one may be lower. Also relaxed: O2, 0.31 eV higher (its largest move is O's 0.21 Å); O1, 0.34 eV higher (its largest move is O's 0.14 Å); O3, 0.52 eV higher (its largest move is O's 0.16 Å); O4, 0.98 eV higher; O5, 0.99 eV higher.", "The remaining notes are on the crystal's structure and ground state.", "Another structure of this formula, one from the Materials Project in space group P-1 too but with its atoms arranged differently, lies 9 meV per atom below the crystal.", "The lowest calculated mixture of competing phases rests on the fitted energy of Fe, with which that metal's compounds are usually off by 0.1 eV for each of its atoms, and seldom by over 0.3. Alloys and other metal-rich compounds of Fe are left out in r²SCAN+U, and one of them might lower the mixture."]}, "run_times": {"this_property": ["The learned potential PET-OMat, relaxations of a supercell with a vacancy (125 atoms, 6 defect positions): 1.7 min on 16 vCPUs (AMD EPYC).", "r²SCAN+U relaxation in a fixed cell, 19 runs (8 k-points, spin-polarised): from 4.5 min (126 atoms, 5 steps) to 39 min (125 atoms, 14 steps) on 16 vCPUs (AMD EPYC), summing to 5.5 h.", "r²SCAN+U single point, 3 runs (spin-polarised): from 22 s (42 atoms, 24 k-points) to 10 min (125 atoms, 36 k-points) on 16 vCPUs (AMD EPYC), summing to 11 min.", "r²SCAN+U relaxation in a fixed cell, with its SCF unconverged, 2 runs (125 atoms, 8 k-points, spin-polarised): 55 to 61 min each on 16 vCPUs (AMD EPYC).", "r²SCAN+U relaxation in a fixed cell, 2 runs (125 atoms, 8 k-points, spin-polarised): 12 h (10 steps) and 16 h (19 steps) on 32 vCPUs (Intel Xeon).", "Together these used 1024 vCPU-hours.", "Its runs, timed or not, include those on the perfect crystal, but not any shared ones behind its element's energy."]}}